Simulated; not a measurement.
{"formula": "CsKPuBr6", "space_group": "Cc", "property": "magnetic ground state among collinear orders", "method": {"name": "r²SCAN+U (U = 1 eV on Pu)", "program": "dft", "known_error": "Our tests don't give its error for the magnetic order of a compound of Np or Pu, and it can choose the wrong order, or give one to a crystal that really has none."}, "notes": ["The moments are spins alone, and a site's is that within a sphere whose radius is about 0.4 of its atom's shortest bond.", "A label such as Br1 counts that element's sites, in the structure's order.", "The values with spin–orbit coupling rest on a further run, with no atom moved and the spins started along c. All the others leave it out. A small change in an actinide's spin doesn't show that the coupling matters little.", "The moments on plutonium are the spins alone, without the orbital moment, which opposes the spin and is usually as large or larger. The real moments on plutonium, and their order, may be quite different, or they may vanish.", "With spin–orbit coupling a gap in r²SCAN+U is usually too narrow, so it needn't be nearer the real one than the gap without."], "caution": "Some of these results are doubtful; see the notes after them.", "structure": {"cell": {"a": 7.795, "b": 13.727, "c": 12.638, "beta": 90.15}, "sites": [["Cs", "4a", 0, 0.0032, 0], ["K", "4a", 0.005, 0.3289, 0.2794], ["Pu", "4a", 0.0026, 0.3376, 0.8654], ["Br", "4a", 0.0585, 0.1676, 0.7527], ["Br", "4a", 0.219, 0.1076, 0.2473], ["Br", "4a", 0.2213, 0.4513, 0.7452], ["Br", "4a", 0.2676, 0.2722, 0.9926], ["Br", "4a", 0.2795, 0.2622, 0.4958], ["Br", "4a", 0.4667, 0.0047, 0.9849]], "relaxed_in": "r²SCAN+U (U = 1 eV on Pu)", "starting_structure": "a calculated one from the Alexandria database"}, "values": {"magnetic_order": "ferromagnetic", "kind_of_order_is_decided_in_this_method": false, "net_moment_μB_per_formula_unit": 4.0, "magnetisation_T": 0.14, "site_moments_μB": {"Pu": 4.03, "Br1": -0.04, "Br5": -0.04, "Br2": -0.04, "Br4": -0.04, "Br3": -0.04, "Br6": -0.04}, "with_spin_orbit": {"sizes_of_spin_moments_μB": {"Pu": 3.83}, "net_spin_moment_μB_per_formula_unit": 3.87}, "without_it_on_the_same_k_points": {"sizes_of_spin_moments_μB": {"Pu": 4.03}, "net_spin_moment_μB_per_formula_unit": 4.0}, "list_of_orders": [{"order": "spins opposed in none of the Pu–Pu pairs at 7.73 Å and 3/4 at 7.80 Å", "energy_meV_per_magnetic_atom": 0.0}, {"order": "parallel spins", "energy_meV_per_magnetic_atom": 0}, {"order": "spins opposed in half of the Pu–Pu pairs at 7.73 Å and half at 7.80 Å", "energy_meV_per_magnetic_atom": 0.0}, {"order": "spins opposed in half of the Pu–Pu pairs at 7.73 Å and all at 7.80 Å", "energy_meV_per_magnetic_atom": 0.1}, {"order": "spins opposed in all of the Pu–Pu pairs at 7.73 Å and 3/4 at 7.80 Å", "energy_meV_per_magnetic_atom": 0.2}]}, "ground_state": {"method": "r²SCAN+U", "program": "dft", "energy_above_hull_meV_per_atom": 18}, "notes_on_the_results": {"notes": ["By their coarse meshes of k-points, the list's energies can be several meV off.", "The crystal's relaxation moved far from the starting structure.", "The crystal's relaxation began in space group P-31c with 18 atoms in the primitive cell, and didn't keep that symmetry.", "The magnetic order is undecided, since the lowest states are too close to rank with confidence. One of them has opposed spins and no net moment, and the values are for another. The spins lie 7.7 Å or more apart and hardly couple, so they would be paramagnetic at all but the lowest temperatures.", "This is the lowest state found from 14 collinear starts. The list's distances and energies, per Pu, are from rougher runs with fewer k-points, on the structure relaxed from parallel spins. With the full k-points, and relaxed only where that promised a gain, the best other state lies within 0.1 meV per Pu of it. In the rougher runs, an opposed order at +0.5 meV per Pu has a gap in r²SCAN+U that is 0.13 eV wider than parallel spins'. The list leaves out further states, from +0.2 up.", "The electrons with a U may settle in several states, and this is the lowest that a search found in this cell. The orbitals with a U have less symmetry than the starting structure, and the atoms were free to follow. An order of f orbitals can distort a crystal far more here than it really does."]}}